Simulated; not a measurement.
{"formula": "Ti5SiB2", "space_group": "I4/mcm", "property": "Bader charges", "method": {"name": "r²SCAN, with Bader's analysis of the density", "program": "our DFT code", "known_error": "In our tests on over 100 crystals, our DFT code's and VASP's mean charges of an element differed by 0.01 e in the median, and by about 0.3 e at most, in perchlorates, where our DFT code's match a calculation with all the electrons."}, "notes": ["Sites are numbered by element in the order of the structure's list, and are given only where an element's atoms differ by 0.05 e or more.", "A Bader charge is not an oxidation state: in a salt it's usually smaller, and in an alloy it also counts how the atoms share the space.", "Our own script averages the atoms' charges, and gives any maximum of the density on a bond between two like atoms of a non-metal or metalloid to those atoms.", "Electrons between the atoms, as in an electride, count as an atom's unless the density has a maximum there.", "The remaining notes are on the crystal's structure and ground state.", "r²SCAN can give a metal moments that are too large, or that the real one lacks, and can choose the wrong order."], "structure": {"cell": {"a": 6.122, "c": 11.467}, "sites": [["Ti", "4c", 0, 0, 0], ["Ti", "16l", 0.1723, 0.6723, 0.1358], ["Si", "4a", 0, 0, 0.25], ["B", "8h", 0.3917, 0.8917, 0]], "relaxed_in": "r²SCAN", "starting_structure": "a calculated one from the Open Quantum Materials Database"}, "values": {"mean_charges_e": {"Ti": 1.18, "Si": -2.31, "B": -1.8}, "charges_of_unlike_sites_e": {"Ti1": 1.09, "Ti2": 1.2}, "mean_basin_volumes_Å3": {"Ti": 11.1, "Si": 24.1, "B": 14.0}}, "ground_state": {"method": "r²SCAN", "program": "our DFT code", "energy_above_hull_meV_per_atom": 45, "magnetic_order": "ferromagnetic"}, "run_times": {"this_property": ["Our DFT code, r²SCAN single point with Bader charges (16 atoms, 432 k-points, spin-polarised): 32 s on 16 vCPUs (AMD EPYC)."]}}